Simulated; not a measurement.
{"formula": "Cr3W(PO4)6", "space_group": "P1", "property": "refractive index and optical absorption", "method": {"name": "r²SCAN+U by independent particles, moved to HSE06's gap, without excitons, local fields, phonons or spin–orbit coupling", "program": "dft", "known_error": "We have no test on magnets, and in our tests on 54 other crystals with direct gaps over 1.2 eV, it missed the refractive index measured below the gap by 3% on average."}, "notes": ["HSE06 can hold up moments and open a false gap in a compound that is really a metal, as many with one d electron or a mixed valence are.", "The onsets share the error of HSE06's gap. In our tests on 44 magnetic insulators of 3d metals, HSE06 missed the measured gap, mostly an edge of absorption, by 0.7 eV on average, and was usually too wide.", "Coordinates of k are in the reciprocal axes of the conventional cell.", "The remaining notes are on the crystal's structure and ground state.", "r²SCAN+U can choose the wrong magnetic order, or give one to a crystal that really has none.", "With a U, an order of the d orbitals can distort a crystal far more than it really does."], "caution": "Some of these results are doubtful; see the notes after them.", "structure": {"cell": {"a": 8.269, "b": 8.277, "c": 8.659, "alpha": 61.6, "beta": 61.64, "gamma": 60.09}, "sites": [["Cr", "1a", 0, 0, 0], ["Cr", "1a", 0.2056, 0.2193, 0.3548], ["Cr", "1a", 0.4999, 0.5048, 0.4848], ["W", "1a", 0.7135, 0.7189, 0.8424], ["P", "1a", 0.1119, 0.3837, 0.6667], ["P", "1a", 0.3144, 0.893, 0.179], ["P", "1a", 0.3807, 0.8331, 0.6654], ["P", "1a", 0.6054, 0.3181, 0.1803], ["P", "1a", 0.8281, 0.1168, 0.6691], ["P", "1a", 0.8847, 0.6114, 0.1838], ["O", "1a", 0.0205, 0.0924, 0.5092], ["O", "1a", 0.0418, 0.4052, 0.2091], ["O", "1a", 0.056, 0.2308, 0.8496], ["O", "1a", 0.0775, 0.3806, 0.5115], ["O", "1a", 0.1146, 0.964, 0.1559], ["O", "1a", 0.2333, 0.8511, 0.8501], ["O", "1a", 0.3142, 0.3746, 0.6301], ["O", "1a", 0.3354, 0.0497, 0.2034], ["O", "1a", 0.3375, 0.6965, 0.33], ["O", "1a", 0.367, 0.0261, 0.5093], ["O", "1a", 0.3748, 0.6766, 0.624], ["O", "1a", 0.3953, 0.3423, 0.2209], ["O", "1a", 0.4768, 0.8579, 0.9933], ["O", "1a", 0.5872, 0.7612, 0.687], ["O", "1a", 0.6301, 0.354, 0.3255], ["O", "1a", 0.6528, 0.4851, 0.9947], ["O", "1a", 0.6672, 0.314, 0.6353], ["O", "1a", 0.6934, 0.6276, 0.3406], ["O", "1a", 0.7511, 0.1221, 0.1586], ["O", "1a", 0.7597, 0.9565, 0.6951], ["O", "1a", 0.844, 0.6608, 0.0038], ["O", "1a", 0.857, 0.0598, 0.851], ["O", "1a", 0.9566, 0.586, 0.6981], ["O", "1a", 0.9607, 0.7611, 0.1493]], "relaxed_in": "r²SCAN+U (U = 1 eV on Cr and 3 eV on W)", "starting_structure": "a calculated one from the Materials Project"}, "values": {"refractive_index_at_long_wavelengths": 2.07, "electronic_permittivity": 4.29, "refractive_index_at_589_nm": 2.77, "refractive_index_at_589_nm_by_polarisation": {"at 29° from a": 2.65, "at 11° from c": 2.79, "at 52° from b": 2.86}, "birefringence_at_long_wavelengths": 0.076, "birefringence_at_589_nm": 0.205, "abbe_number": null, "onset_of_direct_absorption_at_1_per_μm_eV": 2.11, "onset_above_band_gap_eV": 0.04, "onset_of_direct_absorption_at_10_per_μm_eV": 2.19, "direct_absorption_at_589_nm_per_μm": 0.95, "efficiency_of_an_ideal_solar_cell_0.5_μm_thick_by_direct_absorption_percent": 20.4}, "ground_state": {"method": "r²SCAN+U", "program": "dft", "energy_above_hull_meV_per_atom": 28, "magnetic_order": "ferromagnetic"}, "notes_on_the_results": {"notes": ["Every transition is moved up by 1.58 eV, which makes the least direct gap 2.06 eV, as in HSE06. That is also its band gap.", "The transition across r²SCAN+U's least direct gap, at the zone-boundary point k = (0, 0, 0.5), is forbidden or nearly so: its Kane energy 2|p|²/m is under 0.01 eV. No transition at that point up to 3.0 eV higher has a mean Kane energy of 1 eV.", "The polarisations' onsets lie close together: their spread, from where one reaches 1 per μm to where all do, is 0.02 eV.", "Up to 9 eV, the mean ε₂, smoothed, has peaks of 4.4 at 2.4 eV and 3.3 at 5.6 eV.", "Light of 589 nm lies above the direct gap, so the index there is the real part of a complex one, which we haven't tested and which can change fast with the wavelength. The mean index doesn't rise from 656 nm to 486, where it is 2.38 and 2.11, so it has no Abbe number.", "Sunlight (AM1.5G) offers 13.2 mA/cm² above the band gap of 2.06 eV, of which a film 500 nm thick on a mirror, with no reflection at its front, absorbs 12.5. With only the radiative loss of a perfect absorber with that gap, a film's efficiency would be 20.4%. That is as uncertain as the absorption near the edge.", "The shift exceeds the gap that it corrects, so the strength of the absorption near the edge is uncertain. Where that absorption is strong, the index is uncertain too, even at long wavelengths. In a magnet one shift for all transitions is crude, and those within an ion's own shell, which colour many such crystals, are missing. If p, d or f levels of W form a band edge, spin–orbit coupling mixes them, which can brighten a weak or forbidden transition, though not one that parity forbids.", "The remaining notes are on the crystal's structure and ground state.", "The crystal's relaxation began in space group R3 with 34 atoms in the primitive cell, and didn't keep that symmetry.", "In our tests on oxides of tetravalent or pentavalent Cr, so narrow a gap in r²SCAN with a U was typically a quarter of HSE06's. So it may be several times too narrow, though the only one that we could set against measurement was too wide."]}, "run_times": {"this_property": ["HSE06 single point with band energies (34 atoms, 3×3×3 k-mesh, bands at 8 k-points, spin-polarised): 3.1 min on 32 vCPUs (AMD EPYC).", "r²SCAN+U single point with independent-particle optics, 2 runs (34 atoms, 192 k-points, spin-polarised): 13 min (1 k-point for the optics, 59 empty bands) and 1.8 h (115 empty bands) on 16 vCPUs.", "Together these used 34 vCPU-hours."]}}